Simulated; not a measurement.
{"formula": "NiSi2", "space_group": "Fm-3m", "property": "dilute substitutional solute", "of": {"solute": "Te"}, "method": {"name": "r²SCAN supercell, relaxed in a fixed cell and corrected for its strain", "program": "dft", "known_error": "In pure non-magnetic metals, plain r²SCAN missed 22 measured heats of solution by 0.13 eV on average and up to 0.5, 32 changes of volume by 0.6 Å³ and up to 3.8, with transition metals' the worst, and 18 bindings with a vacancy by 0.07 eV and up to 0.2, and all three heats at saturation were 0.3 to 0.7 eV too high; no compound was checked."}, "notes": ["One atom of Te took the place of one of Si or Ni in a supercell of 48 atoms that repeats every 9.3 Å, and the atoms were relaxed in the fixed cell. Each of two unlike sites was calculated.", "No site between the atoms was calculated. Each relaxation kept its starting symmetry, so a lower form with less would have been missed. Zero-point motion and the entropy of vibrations are left out."], "caution": "Some of these results are doubtful; see the notes after them.", "values": {"replaces": "Si", "heat_of_solution_from_its_element_eV": 2.83, "chemical_potential_of_the_replaced_atom_for_that_heat_from_its_element_eV": -0.1, "heat_of_solution_at_saturation_eV": 2.97, "change_of_volume_Å3_per_solute_atom": 17.3, "strongest_binding_with_a_neighbouring_vacancy_that_is_not_rare_at_that_chemical_potential_eV": 0.86, "that_vacancy_is_of": "Si"}, "structure": {"cell": {"a": 5.384}, "sites": [["Ni", "4a", 0, 0, 0], ["Si", "8c", 0.25, 0.25, 0.25]], "relaxed_in": "r²SCAN", "starting_structure": "a measured one from the Crystallography Open Database"}, "ground_state": {"method": "r²SCAN", "program": "dft", "energy_above_hull_meV_per_atom": 0, "magnetic_order": "none"}, "notes_on_the_results": {"notes": ["Its heat of solution on Si is 2.83 eV, counted from trigonal Te (space group P3_121). That is for the growth of the host that favours the solute most, with a chemical potential, counted from the element at 0 K, of −0.10 eV for Si, in equilibrium with solid NiSi from the Materials Project. It would be 5.53 eV on Ni, in the growth that favours each. So those differences aren't site preferences. In a growth in which the host is poorest in Si, the Te prefers the site of Si to that of Ni by 2.91 eV. In a growth in which the host is poorest in Ni, the Te prefers the site of Si to that of Ni by 2.60 eV. At saturation the heat on Si is 2.97 eV, with chemical potentials, counted from the elements at 0 K, of −0.15 eV for Te and −0.10 eV for Si, in equilibrium with solid Si₂Te₃ from our own calculations and solid NiSi from the Materials Project. That heat depends on how stable solid Si₂Te₃ really is, for which only a predicted structure was used. The higher that is, the less dissolves.", "Relaxing moves the nearest atoms: 4 Ni by 0.13 Å outwards on average; 6 Si by 0.12 Å outwards on average. By the cell's stress and the host's bulk modulus, each atom of Te would swell the crystal by 17.3 Å³, or 133% of a mean atom's volume. For the fixed cell's strain, 0.16 eV has been taken off its energy there. For so large a misfit, larger cells changed the heats by up to 0.2 eV in our tests. No moment was put on the solute.", "Its binding energy with a vacancy of Si at 2.69 Å is 0.86 eV, so they attract. There the Te, which is on Si, moves 0.26 Å towards the empty site. With other neighbours it is 0.74 eV for Ni at 2.33 Å. Each is counted from the solute and the vacancy in cells of their own, with every cell corrected for its strain. A lone vacancy takes 0.14 eV on Si and 1.73 eV on Ni, in the growth for which the heat of solution is given. A kind that takes over 0.3 eV more than the cheapest is rare, and its binding doesn't count."]}, "run_times": {"this_property": ["Choice of a supercell: 4 s on 16 vCPUs (AMD EPYC).", "r²SCAN single point, 3 runs (3 atoms, 5,488 k-points): 6 to 7 s each on 4 vCPUs, summing to 19 s.", "r²SCAN single point, 12 runs: from 8 s (48 atoms, 3×3×3 k-mesh, spin-polarised) to 2.2 min (47 atoms, 7×7×7 k-mesh) on 16 vCPUs, summing to 9.0 min.", "r²SCAN relaxation in a fixed cell, 12 runs (3×3×3 k-mesh): from 10 s to 33 s (both of those: 47 atoms, 5 steps) on 16 vCPUs (AMD EPYC), summing to 3.9 min.", "Together these used 3.5 vCPU-hours.", "Its runs, timed or not, include those on the perfect crystal, but not any shared ones behind its elements' energies and its competing phases."]}}